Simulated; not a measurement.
{"formula": "RbBi", "space_group": "P2_1/c", "property": "band gap", "method": {"name": "HSE06, without phonons or spin–orbit coupling, but for the values that name the coupling", "program": "dft", "known_error": "In our tests on 56 compounds of Tl, Pb or Bi, HSE06 without spin–orbit coupling missed the measured gap by 0.5 eV on average, and was usually too wide."}, "notes": ["HSE06's band edges were sought on its k-mesh, at points where the ground state's bands lie at or near their edges, and where its own levels pointed to a narrower gap. So a place that symmetry doesn't fix is usually taken from those bands, and is only rough.", "The change that spin–orbit coupling makes to the gap is from HSE06 made self-consistent with it.", "In our tests on 16 gaps under 4 eV, HSE06 with the coupling was 0.2 eV narrower than measured on average, and it can be 1 eV narrower in an ionic crystal.", "Coordinates of k are in the reciprocal axes of the conventional cell.", "The remaining notes are on the crystal's structure and ground state.", "The ground state's band edges weren't searched for again with spin–orbit coupling, so its gap with that may be too wide. The ground state's two gaps alone don't show whether spin–orbit coupling has inverted the bands."], "caution": "Some of these results are doubtful; see the notes after them.", "values": {"band_gap_eV": 0.82, "gap_type": "indirect", "valence_top_at": "near k = (0.33, 0, −0.5)", "conduction_bottom_at": "near k = (0.39, 0, 0.08)", "least_direct_gap_eV": 0.86, "least_direct_gap_at": "near k = (0.43, 0, 0.1)", "band_gap_with_spin_orbit_eV": 0.57, "least_direct_gap_with_spin_orbit_eV": 0.6}, "structure": {"cell": {"a": 14.756, "b": 7.439, "c": 13.919, "beta": 113.95}, "sites": [["Rb", "4e", 0.1051, 0.1985, 0.4682], ["Rb", "4e", 0.1556, 0.5772, 0.6869], ["Rb", "4e", 0.3485, 0.6283, 0.0487], ["Rb", "4e", 0.3807, 0.1337, 0.8603], ["Bi", "4e", 0.077, 0.7025, 0.3827], ["Bi", "4e", 0.1048, 0.0684, 0.7313], ["Bi", "4e", 0.3918, 0.1139, 0.1358], ["Bi", "4e", 0.4279, 0.6506, 0.8146]], "relaxed_in": "r²SCAN+rVV10", "starting_structure": "a calculated one from the Materials Project"}, "ground_state": {"method": "r²SCAN+rVV10", "program": "dft", "energy_above_hull_meV_per_atom": 0, "band_gap_eV": 0.59, "band_gap_with_spin_orbit_eV": 0.43, "magnetic_order": "none"}, "notes_on_the_results": {"notes": ["At their nearest, the two edges' k-points lie 0.20 Å⁻¹ apart.", "In so narrow a gap the coupling may have inverted the bands, which this calculation doesn't check.", "The remaining notes are on the crystal's structure and ground state.", "Learned potentials relaxed some other structures of this formula and put them higher, and DFT didn't calculate them, so one may still be lower."]}, "run_times": {"this_property": ["HSE06 single point with band energies (32 atoms, 9 k-points, bands at 10 k-points): 62 s on 32 vCPUs (AMD EPYC).", "HSE06+SOC single point with band energies (32 atoms, 9 k-points, bands at 3 k-points): 6.6 min on 32 vCPUs (AMD EPYC).", "Together these used 4.1 vCPU-hours."]}}